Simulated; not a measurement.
{"formula": "Ta4MnFe3", "space_group": "P4/mmm", "property": "Bader charges", "method": {"name": "r²SCAN, with Bader's analysis of the density", "program": "our DFT code", "known_error": "In our tests on over 100 crystals, our DFT code's and VASP's mean charges of an element differed by 0.01 e in the median, and by about 0.3 e at most, in perchlorates, where our DFT code's match a calculation with all the electrons."}, "notes": ["Sites are numbered by element in the order of the structure's list, and are given only where an element's atoms differ by 0.05 e or more.", "A Bader charge is not an oxidation state: in a salt it's usually smaller, and in an alloy it also counts how the atoms share the space.", "Our own script averages the atoms' charges, and gives any maximum of the density on a bond between two like atoms of a non-metal or metalloid to those atoms.", "Electrons between the atoms, as in an electride, count as an atom's unless the density has a maximum there.", "The values leave out spin–orbit coupling.", "The remaining notes are on the crystal's structure and ground state.", "r²SCAN puts the magnetic metals Cr, Fe and Co too low in energy beside many of their compounds, so one that has been made can seem unstable, most of all where that element is among its competing phases.", "r²SCAN can give a metal moments that are too large, or that the real one lacks, and can choose the wrong order."], "structure": {"cell": {"a": 3.054, "c": 12.262}, "sites": [["Ta", "2g", 0, 0, 0.1238], ["Ta", "2g", 0, 0, 0.3743], ["Mn", "1c", 0.5, 0.5, 0], ["Fe", "1d", 0.5, 0.5, 0.5], ["Fe", "2h", 0.5, 0.5, 0.2479]], "relaxed_in": "r²SCAN", "starting_structure": "a calculated one from the Alexandria database"}, "values": {"mean_charges_e": {"Ta": 0.81, "Mn": -0.73, "Fe": -0.84}, "charges_of_unlike_sites_e": {"Ta1": 0.78, "Ta2": 0.84}, "mean_basin_volumes_Å3": {"Ta": 14.6, "Mn": 13.8, "Fe": 14.0}}, "ground_state": {"method": "r²SCAN", "program": "our DFT code", "energy_above_hull_meV_per_atom": 35, "magnetic_order": "ferromagnetic"}, "run_times": {"this_property": ["Our DFT code, r²SCAN single point with Bader charges (8 atoms, 768 k-points, spin-polarised): 96 s on 4 vCPUs (Intel Xeon)."]}}